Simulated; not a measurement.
{"formula": "BaNiP2O7", "space_group": "P-1", "property": "band gap", "method": {"name": "HSE06, without phonons or spin–orbit coupling", "program": "dft", "known_error": "In our tests on 44 magnetic insulators of 3d metals, HSE06 missed the measured gap, mostly an edge of absorption, by 0.7 eV on average, and was usually too wide."}, "notes": ["Whether the gap is direct is judged in the zone of the magnetic cell, which is twice as large as the crystal's primitive cell and folds its bands.", "Excitations within a partly filled d shell can absorb light far below this gap.", "The remaining notes are on the crystal's structure and ground state.", "r²SCAN+U can choose the wrong magnetic order, or give one to a crystal that really has none."], "values": {"band_gap_eV": 5.13, "gap_type": "indirect, but nearly direct", "least_direct_gap_eV": 5.14, "sizes_of_the_largest_moments_within_atomic_spheres_μB": {"Ni": 1.72}}, "structure": {"cell": {"a": 5.296, "b": 7.297, "c": 7.599, "alpha": 101.94, "beta": 91.8, "gamma": 95.33}, "sites": [["Ba", "2i", 0.1927, 0.2777, 0.4332], ["Ni", "2i", 0.1786, 0.1244, 0.9021], ["P", "2i", 0.2953, 0.6941, 0.9], ["P", "2i", 0.3128, 0.7706, 0.2843], ["O", "2i", 0.0902, 0.8923, 0.2979], ["O", "2i", 0.1077, 0.8483, 0.9108], ["O", "2i", 0.2093, 0.5266, 0.7554], ["O", "2i", 0.2748, 0.6286, 0.0898], ["O", "2i", 0.3028, 0.652, 0.4251], ["O", "2i", 0.4321, 0.2217, 0.1076], ["O", "2i", 0.4307, 0.114, 0.7088]], "relaxed_in": "r²SCAN+U (U = 2.4 eV on Ni)", "starting_structure": "a calculated one from the Materials Project"}, "ground_state": {"method": "r²SCAN+U", "program": "dft", "energy_above_hull_meV_per_atom": 0, "band_gap_eV": 3.91, "magnetic_order": "antiferromagnetic"}, "run_times": {"this_property": ["HSE06 single point with band energies (44 atoms, 12 k-points, bands at 8 k-points, spin-polarised): 2.5 min on 16 vCPUs (AMD EPYC)."]}}